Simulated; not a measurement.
{"material": "amorphous Ca₀.₅Ti₀.₅O₁.₀₉N₀.₂₇ on 4H-SiC", "family": "amorphous insulators on GaN and silicon carbide", "design": {"channel": "4H-SiC", "host": "Ti", "guest": "Ca", "share": 0.5, "nitrogen": 0.2}, "what": "one periodic stack of amorphous Ca₀.₅Ti₀.₅O₁.₀₉N₀.₂₇ and 4H-SiC(0001), with two interfaces", "formula": "Ca22Ti22C120H24N14O57Si120", "method": "Quenched from the melt with the learned potential PET-MAD, and partly relaxed in r²SCAN with the channel's inner planes held. The barriers use this stack's line-up, HSE06 edges for the channel, and dielectric-dependent PBE0 edges for the vibrating glass. The channel is two mirrored halves, whose backs are capped with hydrogen and face each other across a gap.", "check_against_measurements": {"summary": "Barriers for holes were compared with 18 photoemission values from three groups, mostly of simple oxides on GaN. A change of insulator within one group's values was 0.63 eV off, against 1.03 eV for predicting no change, but among the metal oxides alone it was hardly better than predicting no change. Barriers for electrons failed the same check (1.6 eV off, no better than no change), and oxynitrides, the interface's own dipole and the other properties are unchecked.", "properties": {"barrier for holes": {"bar": "missed, with an error in a change of 0.63 eV, where 0.5 was allowed and predicting no change gives 1.03", "least_change_taken_as_resolved": "0.65 eV"}}, "failed": {"barrier for electrons": "an error in a change of 1.63 eV, against a bar of 0.50 and 1.60 for predicting no change"}}, "known_limit": "Against 12 measured cases on GaN and SiC, ten of this method's conduction edges were within about 0.8 eV, as often high as low. MgO's was about 3 eV too low, and that of an oxide of Al and Ti 1.5 eV too high. So a change in the barrier for electrons between insulators was no better than predicting none.", "caveats": ["By our own rule, a cell is partly crystallised if its cations' strongest Bragg peak is over half a perfect crystal's. Glassy ones have 0.15 to 0.4 of it, and some lie between.", "The hybrid's gaps of these glasses can miss those of real films by about 2 eV either way. Silica's is 9.9 eV against a measured 8.9 (Afanas'ev and Stesmans, 2000), and MgO's barriers on GaN are 2.3 eV for holes and 0.1 for electrons, against a measured 1.2 and 2.8 (Supardan and colleagues, 2019)."], "quench_ps": 14.1, "partly_crystallised": false, "strongest_bragg_peak_of_the_cations": 0.205, "barriers_ev": {"electrons": -0.716, "holes": 2.154}, "r2scan_gap_at_one_k_point_ev": 1.453, "largest_force_left_ev_angstrom": 0.078, "structure_from_learned_potential": {"lattice_angstrom": [[9.228, 5.328, 0.0], [-9.228, 5.328, 0.0], [0.0, 0.0, 45.898]], "sites_fractional": [["Si", 0.9989, 0.5046, 0.5945], ["Si", 0.1692, 0.8388, 0.5989], ["Si", 0.0018, 0.002, 0.598], ["Si", 0.1606, 0.3342, 0.5986], ["Si", 0.3296, 0.6639, 0.5978], ["Si", 0.3366, 0.1711, 0.5975], ["Si", 0.4984, 0.5023, 0.5985], ["Si", 0.668, 0.8337, 0.5968], ["Si", 0.4989, 0.9977, 0.5976], ["Si", 0.6659, 0.3363, 0.5978], ["Si", 0.8328, 0.6649, 0.596], ["Si", 0.8331, 0.1698, 0.5955], ["C", 0.1682, 0.6718, 0.5834], ["C", 0.3344, 0.0028, 0.5838], ["C", 0.1667, 0.1696, 0.5845], ["C", 0.3297, 0.4982, 0.5843], ["C", 0.4984, 0.8308, 0.5837], ["C", 0.5009, 0.3366, 0.5837], ["C", 0.6658, 0.6662, 0.5833], ["C", 0.8357, 0.0023, 0.5836], ["C", 0.6644, 0.168, 0.5837], ["C", 0.8303, 0.4987, 0.5821], ["C", 0.0008, 0.8352, 0.584], ["C", 0.9998, 0.3365, 0.5825], ["Si", 0.1675, 0.6684, 0.5423], ["Si", 0.3333, 0.0003, 0.5427], ["Si", 0.1667, 0.1673, 0.5428], ["Si", 0.3326, 0.4994, 0.5428], ["Si", 0.4993, 0.8325, 0.5426], ["Si", 0.5003, 0.3339, 0.5425], ["Si", 0.666, 0.6662, 0.5424], ["Si", 0.834, 0.0001, 0.5423], ["Si", 0.6658, 0.1671, 0.5424], ["Si", 0.8321, 0.4993, 0.5416], ["Si", 0.0005, 0.8341, 0.5426], ["Si", 0.0005, 0.3339, 0.5418], ["C", 0.1667, 0.5, 0.5286], ["C", 0.3333, 0.8333, 0.5286], ["C", 0.1667, 1.0, 0.5286], ["C", 0.3333, 0.3333, 0.5286], ["C", 0.5, 0.6667, 0.5286], ["C", 0.5, 0.1667, 0.5286], ["C", 0.6667, 0.5, 0.5286], ["C", 0.8333, 0.8333, 0.5286], ["C", 0.6667, 1.0, 0.5286], ["C", 0.8333, 0.3333, 0.5286], ["C", 0.0, 0.6667, 0.5286], ["C", 0.0, 0.1667, 0.5286], ["Si", 0.1667, 0.5, 0.4873], ["Si", 0.3333, 0.8333, 0.4873], ["Si", 0.1667, 1.0, 0.4873], ["Si", 0.3333, 0.3333, 0.4873], ["Si", 0.5, 0.6667, 0.4873], ["Si", 0.5, 0.1667, 0.4873], ["Si", 0.6667, 0.5, 0.4873], ["Si", 0.8333, 0.8333, 0.4873], ["Si", 0.6667, 1.0, 0.4873], ["Si", 0.8333, 0.3333, 0.4873], ["Si", 0.0, 0.6667, 0.4873], ["Si", 0.0, 0.1667, 0.4873], ["C", 0.1667, 0.6667, 0.4736], ["C", 0.3333, 0.0, 0.4736], ["C", 0.1667, 0.1667, 0.4736], ["C", 0.3333, 0.5, 0.4736], ["C", 0.5, 0.8333, 0.4736], ["C", 0.5, 0.3333, 0.4736], ["C", 0.6667, 0.6667, 0.4736], ["C", 0.8333, 0.0, 0.4736], ["C", 0.6667, 0.1667, 0.4736], ["C", 0.8333, 0.5, 0.4736], ["C", 0.0, 0.8333, 0.4736], ["C", 0.0, 0.3333, 0.4736], ["Si", 0.1667, 0.6667, 0.4325], ["Si", 0.3333, 0.0, 0.4325], ["Si", 0.1667, 0.1667, 0.4325], ["Si", 0.3333, 0.5, 0.4325], ["Si", 0.5, 0.8333, 0.4325], ["Si", 0.5, 0.3333, 0.4325], ["Si", 0.6667, 0.6667, 0.4325], ["Si", 0.8333, 0.0, 0.4325], ["Si", 0.6667, 0.1667, 0.4325], ["Si", 0.8333, 0.5, 0.4325], ["Si", 0.0, 0.8333, 0.4325], ["Si", 0.0, 0.3333, 0.4325], ["C", 1.0, 0.5, 0.4189], ["C", 0.1667, 0.8333, 0.4189], ["C", 0.0, 0.0, 0.4189], ["C", 0.1667, 0.3333, 0.4189], ["C", 0.3333, 0.6667, 0.4189], ["C", 0.3333, 0.1667, 0.4189], ["C", 0.5, 0.5, 0.4189], ["C", 0.6667, 0.8333, 0.4189], ["C", 0.5, 1.0, 0.4189], ["C", 0.6667, 0.3333, 0.4189], ["C", 0.8333, 0.6667, 0.4189], ["C", 0.8333, 0.1667, 0.4189], ["Si", 1.0, 0.5, 0.3776], ["Si", 0.1667, 0.8333, 0.3776], ["Si", 0.0, 0.0, 0.3776], ["Si", 0.1667, 0.3333, 0.3776], ["Si", 0.3333, 0.6667, 0.3776], ["Si", 0.3333, 0.1667, 0.3776], ["Si", 0.5, 0.5, 0.3776], ["Si", 0.6667, 0.8333, 0.3776], ["Si", 0.5, 1.0, 0.3776], ["Si", 0.6667, 0.3333, 0.3776], ["Si", 0.8333, 0.6667, 0.3776], ["Si", 0.8333, 0.1667, 0.3776], ["C", 0.1667, 0.6667, 0.3639], ["C", 0.3333, 0.0, 0.3639], ["C", 0.1667, 0.1667, 0.3639], ["C", 0.3333, 0.5, 0.3639], ["C", 0.5, 0.8333, 0.3639], ["C", 0.5, 0.3333, 0.3639], ["C", 0.6667, 0.6667, 0.3639], ["C", 0.8333, 0.0, 0.3639], ["C", 0.6667, 0.1667, 0.3639], ["C", 0.8333, 0.5, 0.3639], ["C", 0.0, 0.8333, 0.3639], ["C", 0.0, 0.3333, 0.3639], ["H", 0.1667, 0.6667, 0.3406], ["H", 0.3333, 0.0, 0.3406], ["H", 0.1667, 0.1667, 0.3406], ["H", 0.3333, 0.5, 0.3406], ["H", 0.5, 0.8333, 0.3406], ["H", 0.5, 0.3333, 0.3406], ["H", 0.6667, 0.6667, 0.3406], ["H", 0.8333, 0.0, 0.3406], ["H", 0.6667, 0.1667, 0.3406], ["H", 0.8333, 0.5, 0.3406], ["H", 0.0, 0.8333, 0.3406], ["H", 0.0, 0.3333, 0.3406], ["Si", 0.0005, 0.5039, 0.9994], ["Si", 0.1671, 0.8366, 0.0007], ["Si", 0.0006, 0.0079, 0.0002], ["Si", 0.1633, 0.3342, 0.9999], ["Si", 0.3354, 0.6713, 0.9977], ["Si", 0.3319, 0.1701, 0.001], ["Si", 0.4983, 0.499, 0.9979], ["Si", 0.6669, 0.8345, 1.0], ["Si", 0.5007, 0.0047, 0.9999], ["Si", 0.6716, 0.3433, 0.9986], ["Si", 0.8344, 0.6765, 0.9992], ["Si", 0.8307, 0.1701, 0.0023], ["C", 0.1689, 0.6705, 0.013], ["C", 0.334, 0.0027, 0.0138], ["C", 0.1664, 0.1709, 0.0144], ["C", 0.3318, 0.5025, 0.0123], ["C", 0.5005, 0.837, 0.013], ["C", 0.501, 0.3352, 0.0133], ["C", 0.6651, 0.6679, 0.0133], ["C", 0.8326, 0.0027, 0.0142], ["C", 0.6654, 0.172, 0.0137], ["C", 0.836, 0.5087, 0.0132], ["C", 0.0017, 0.8402, 0.0136], ["C", 0.9985, 0.3361, 0.0142], ["Si", 0.1673, 0.6672, 0.0544], ["Si", 0.3337, 0.0003, 0.055], ["Si", 0.1666, 0.1676, 0.0551], ["Si", 0.3332, 0.5006, 0.054], ["Si", 0.4998, 0.8335, 0.0544], ["Si", 0.5005, 0.334, 0.0544], ["Si", 0.6661, 0.6664, 0.0544], ["Si", 0.8332, 0.0001, 0.0551], ["Si", 0.6661, 0.1677, 0.0549], ["Si", 0.8336, 0.5017, 0.0543], ["Si", 0.0001, 0.8343, 0.0548], ["Si", 1.0, 0.3341, 0.055], ["C", 0.1667, 0.5, 0.0685], ["C", 0.3333, 0.8333, 0.0685], ["C", 0.1667, 1.0, 0.0685], ["C", 0.3333, 0.3333, 0.0685], ["C", 0.5, 0.6667, 0.0685], ["C", 0.5, 0.1667, 0.0685], ["C", 0.6667, 0.5, 0.0685], ["C", 0.8333, 0.8333, 0.0685], ["C", 0.6667, 1.0, 0.0685], ["C", 0.8333, 0.3333, 0.0685], ["C", 0.0, 0.6667, 0.0685], ["C", 0.0, 0.1667, 0.0685], ["Si", 0.1667, 0.5, 0.1097], ["Si", 0.3333, 0.8333, 0.1097], ["Si", 0.1667, 1.0, 0.1097], ["Si", 0.3333, 0.3333, 0.1097], ["Si", 0.5, 0.6667, 0.1097], ["Si", 0.5, 0.1667, 0.1097], ["Si", 0.6667, 0.5, 0.1097], ["Si", 0.8333, 0.8333, 0.1097], ["Si", 0.6667, 1.0, 0.1097], ["Si", 0.8333, 0.3333, 0.1097], ["Si", 0.0, 0.6667, 0.1097], ["Si", 0.0, 0.1667, 0.1097], ["C", 0.1667, 0.6667, 0.1235], ["C", 0.3333, 0.0, 0.1235], ["C", 0.1667, 0.1667, 0.1235], ["C", 0.3333, 0.5, 0.1235], ["C", 0.5, 0.8333, 0.1235], ["C", 0.5, 0.3333, 0.1235], ["C", 0.6667, 0.6667, 0.1235], ["C", 0.8333, 0.0, 0.1235], ["C", 0.6667, 0.1667, 0.1235], ["C", 0.8333, 0.5, 0.1235], ["C", 0.0, 0.8333, 0.1235], ["C", 0.0, 0.3333, 0.1235], ["Si", 0.1667, 0.6667, 0.1646], ["Si", 0.3333, 0.0, 0.1646], ["Si", 0.1667, 0.1667, 0.1646], ["Si", 0.3333, 0.5, 0.1646], ["Si", 0.5, 0.8333, 0.1646], ["Si", 0.5, 0.3333, 0.1646], ["Si", 0.6667, 0.6667, 0.1646], ["Si", 0.8333, 0.0, 0.1646], ["Si", 0.6667, 0.1667, 0.1646], ["Si", 0.8333, 0.5, 0.1646], ["Si", 0.0, 0.8333, 0.1646], ["Si", 0.0, 0.3333, 0.1646], ["C", 1.0, 0.5, 0.1782], ["C", 0.1667, 0.8333, 0.1782], ["C", 0.0, 0.0, 0.1782], ["C", 0.1667, 0.3333, 0.1782], ["C", 0.3333, 0.6667, 0.1782], ["C", 0.3333, 0.1667, 0.1782], ["C", 0.5, 0.5, 0.1782], ["C", 0.6667, 0.8333, 0.1782], ["C", 0.5, 1.0, 0.1782], ["C", 0.6667, 0.3333, 0.1782], ["C", 0.8333, 0.6667, 0.1782], ["C", 0.8333, 0.1667, 0.1782], ["Si", 1.0, 0.5, 0.2194], ["Si", 0.1667, 0.8333, 0.2194], ["Si", 0.0, 0.0, 0.2194], ["Si", 0.1667, 0.3333, 0.2194], ["Si", 0.3333, 0.6667, 0.2194], ["Si", 0.3333, 0.1667, 0.2194], ["Si", 0.5, 0.5, 0.2194], ["Si", 0.6667, 0.8333, 0.2194], ["Si", 0.5, 1.0, 0.2194], ["Si", 0.6667, 0.3333, 0.2194], ["Si", 0.8333, 0.6667, 0.2194], ["Si", 0.8333, 0.1667, 0.2194], ["C", 0.1667, 0.6667, 0.2332], ["C", 0.3333, 0.0, 0.2332], ["C", 0.1667, 0.1667, 0.2332], ["C", 0.3333, 0.5, 0.2332], ["C", 0.5, 0.8333, 0.2332], ["C", 0.5, 0.3333, 0.2332], ["C", 0.6667, 0.6667, 0.2332], ["C", 0.8333, 0.0, 0.2332], ["C", 0.6667, 0.1667, 0.2332], ["C", 0.8333, 0.5, 0.2332], ["C", 0.0, 0.8333, 0.2332], ["C", 0.0, 0.3333, 0.2332], ["H", 0.1667, 0.6667, 0.2565], ["H", 0.3333, 0.0, 0.2565], ["H", 0.1667, 0.1667, 0.2565], ["H", 0.3333, 0.5, 0.2565], ["H", 0.5, 0.8333, 0.2565], ["H", 0.5, 0.3333, 0.2565], ["H", 0.6667, 0.6667, 0.2565], ["H", 0.8333, 0.0, 0.2565], ["H", 0.6667, 0.1667, 0.2565], ["H", 0.8333, 0.5, 0.2565], ["H", 0.0, 0.8333, 0.2565], ["H", 0.0, 0.3333, 0.2565], ["N", 0.0042, 0.0225, 0.9621], ["Ti", 0.0716, 0.078, 0.7128], ["Ti", 0.8406, 0.4945, 0.655], ["N", 0.3099, 0.0538, 0.824], ["O", 0.8014, 0.0601, 0.7417], ["Ca", 0.1755, 0.528, 0.8066], ["O", 0.8513, 0.6076, 0.685], ["N", 0.3354, 0.7967, 0.8044], ["O", 0.8112, 0.0636, 0.6795], ["O", 0.5072, 0.0108, 0.9634], ["Ti", 0.1877, 0.0175, 0.6531], ["O", 0.4629, 0.3768, 0.6935], ["Ti", 0.7797, 0.6999, 0.7942], ["O", 0.8751, 0.9023, 0.79], ["O", 0.3153, 0.1557, 0.9655], ["O", 0.6209, 0.764, 0.7004], ["N", 0.8212, 0.0179, 0.9182], ["O", 0.3161, 0.6498, 0.6337], ["Ti", 0.6718, 0.0152, 0.881], ["N", 0.6568, 0.9949, 0.7975], ["N", 0.9225, 0.3774, 0.6782], ["O", 0.3383, 0.4923, 0.8967], ["O", 0.2754, 0.6294, 0.7002], ["O", 0.1858, 0.8141, 0.863], ["N", 0.8432, 0.5765, 0.8759], ["Ti", 0.6942, 0.9612, 0.7088], ["O", 0.7735, 0.5665, 0.7623], ["Ti", 0.1616, 0.9935, 0.944], ["O", 0.3406, 0.6793, 0.9619], ["Ti", 0.4965, 0.3513, 0.6541], ["Ca", 0.8667, 0.5456, 0.935], ["Ti", 0.3248, 0.4042, 0.8635], ["Ca", 0.1536, 0.9398, 0.7806], ["O", 0.8439, 0.7035, 0.9636], ["N", 0.3411, 0.1782, 0.6356], ["O", 0.5051, 0.9467, 0.8564], ["O", 0.2111, 0.0366, 0.6953], ["O", 0.1709, 0.8483, 0.9642], ["Ca", 0.9095, 0.0338, 0.8326], ["O", 0.1339, 0.3304, 0.6346], ["O", 0.016, 0.0043, 0.6349], ["O", 0.8376, 0.6535, 0.6313], ["Ti", 0.96, 0.6063, 0.7676], ["O", 0.9706, 0.7132, 0.7994], ["Ca", 0.3051, 0.4608, 0.6684], ["Ti", 0.3374, 0.9041, 0.8377], ["O", 0.838, 0.1809, 0.6307], ["O", 0.8202, 0.1601, 0.9657], ["O", 0.5324, 0.8668, 0.9127], ["O", 0.2968, 0.0381, 0.9147], ["Ti", 0.4705, 0.9402, 0.7798], ["O", 0.0943, 0.6294, 0.9094], ["O", 0.7122, 0.8741, 0.8628], ["Ca", 0.687, 0.3217, 0.8657], ["Ti", 0.7232, 0.9197, 0.7702], ["Ca", 0.1719, 0.4972, 0.9348], ["O", 0.137, 0.3163, 0.9643], ["O", 0.6939, 0.6565, 0.8294], ["Ti", 0.9671, 0.2476, 0.6627], ["Ti", 0.8426, 0.8547, 0.9358], ["O", 0.7312, 0.7149, 0.9077], ["O", 0.098, 0.2521, 0.6945], ["Ca", 0.316, 0.8626, 0.7197], ["O", 0.5409, 0.9824, 0.6969], ["N", 0.1771, 0.8586, 0.6367], ["N", 0.6765, 0.8422, 0.9625], ["O", 0.4461, 0.3237, 0.8568], ["O", 0.6772, 0.8336, 0.6319], ["O", 0.9099, 0.9066, 0.7101], ["O", 0.639, 0.7091, 0.769], ["O", 0.0536, 0.2502, 0.8021], ["Ca", 0.5018, 0.8088, 0.659], ["O", 0.6858, 0.356, 0.9635], ["Ca", 0.0646, 0.4267, 0.7235], ["Ti", 0.9642, 0.1686, 0.9419], ["O", 0.0056, 0.5042, 0.9645], ["Ca", 0.508, 0.2031, 0.9361], ["Ca", 0.1511, 0.6593, 0.6619], ["O", 0.0449, 0.479, 0.8518], ["Ca", 0.395, 0.2195, 0.7335], ["N", 0.1501, 0.1298, 0.7496], ["Ca", 0.5326, 0.7602, 0.8313], ["Ca", 0.4373, 0.6301, 0.7359], ["Ti", 0.6539, 0.9798, 0.9421], ["Ca", 0.8268, 0.8141, 0.6613], ["O", 0.5159, 0.8566, 0.7497], ["O", 0.3479, 0.5253, 0.8345], ["O", 0.9741, 0.4464, 0.7729], ["Ti", 0.0355, 0.6289, 0.8731], ["O", 0.9933, 0.5178, 0.6298], ["Ti", 0.0019, 0.3047, 0.8712], ["N", 0.4894, 0.4961, 0.6359], ["O", 0.1321, 0.2363, 0.8624], ["O", 0.503, 0.988, 0.6327], ["Ti", 0.4447, 0.2481, 0.8188], ["Ca", 0.1707, 0.0252, 0.8742], ["Ca", 0.5114, 0.6398, 0.93], ["O", 0.643, 0.154, 0.9024], ["O", 0.959, 0.8751, 0.8541], ["Ca", 0.7604, 0.6709, 0.721], ["O", 0.0022, 0.3044, 0.911], ["N", 0.8249, 0.1799, 0.8569], ["Ti", 0.195, 0.28, 0.7762], ["N", 0.6667, 0.35, 0.637], ["O", 0.6272, 0.2806, 0.8171], ["O", 0.0183, 0.8997, 0.9153], ["O", 0.379, 0.3058, 0.7863], ["O", 0.4944, 0.4902, 0.9633], ["Ca", 0.3145, 0.8321, 0.9265], ["Ti", 0.7971, 0.7303, 0.8677], ["Ca", 0.8171, 0.2499, 0.8025], ["O", 0.0926, 0.735, 0.7433], ["O", 0.3852, 0.0259, 0.7575], ["O", 0.2393, 0.4501, 0.7585], ["Ca", 0.6563, 0.1518, 0.6617]]}, "structure_after_r2scan": {"lattice_angstrom": [[9.228, 5.328, 0.0], [-9.228, 5.328, 0.0], [0.0, 0.0, 45.898]], "sites_fractional": [["Si", 0.9986, 0.5014, 0.5943], ["Si", 0.1683, 0.8346, 0.5987], ["Si", 0.0015, 0.9989, 0.598], ["Si", 0.16, 0.3306, 0.5983], ["Si", 0.3292, 0.6607, 0.5977], ["Si", 0.3349, 0.167, 0.5972], ["Si", 0.498, 0.4991, 0.5983], ["Si", 0.668, 0.8315, 0.5968], ["Si", 0.4988, 0.9953, 0.5978], ["Si", 0.6654, 0.3323, 0.5974], ["Si", 0.8323, 0.6626, 0.5956], ["Si", 0.8326, 0.1665, 0.5957], ["C", 0.1677, 0.6684, 0.5834], ["C", 0.3339, 0.9996, 0.5838], ["C", 0.166, 0.1665, 0.5844], ["C", 0.3295, 0.4955, 0.5843], ["C", 0.4981, 0.8286, 0.5839], ["C", 0.5003, 0.3336, 0.5837], ["C", 0.6655, 0.664, 0.5834], ["C", 0.8354, 0.9999, 0.5837], ["C", 0.6644, 0.1649, 0.5838], ["C", 0.8302, 0.4965, 0.5821], ["C", 0.0001, 0.8324, 0.584], ["C", 0.9989, 0.3336, 0.5827], ["Si", 0.1675, 0.6679, 0.5422], ["Si", 0.3333, 0.9997, 0.5426], ["Si", 0.1664, 0.1667, 0.5427], ["Si", 0.3326, 0.4989, 0.5427], ["Si", 0.4992, 0.8321, 0.5426], ["Si", 0.5002, 0.3334, 0.5424], ["Si", 0.6659, 0.6657, 0.5423], ["Si", 0.8341, 0.9998, 0.5424], ["Si", 0.6658, 0.1665, 0.5424], ["Si", 0.8319, 0.4987, 0.5415], ["Si", 0.0004, 0.8336, 0.5425], ["Si", 0.0002, 0.3333, 0.5419], ["C", 0.1667, 0.5, 0.5286], ["C", 0.3333, 0.8333, 0.5286], ["C", 0.1667, 1.0, 0.5286], ["C", 0.3333, 0.3333, 0.5286], ["C", 0.5, 0.6667, 0.5286], ["C", 0.5, 0.1667, 0.5286], ["C", 0.6667, 0.5, 0.5286], ["C", 0.8333, 0.8333, 0.5286], ["C", 0.6667, 1.0, 0.5286], ["C", 0.8333, 0.3333, 0.5286], ["C", 0.0, 0.6667, 0.5286], ["C", 0.0, 0.1667, 0.5286], ["Si", 0.1667, 0.5, 0.4873], ["Si", 0.3333, 0.8333, 0.4873], ["Si", 0.1667, 1.0, 0.4873], ["Si", 0.3333, 0.3333, 0.4873], ["Si", 0.5, 0.6667, 0.4873], ["Si", 0.5, 0.1667, 0.4873], ["Si", 0.6667, 0.5, 0.4873], ["Si", 0.8333, 0.8333, 0.4873], ["Si", 0.6667, 1.0, 0.4873], ["Si", 0.8333, 0.3333, 0.4873], ["Si", 0.0, 0.6667, 0.4873], ["Si", 0.0, 0.1667, 0.4873], ["C", 0.1667, 0.6667, 0.4736], ["C", 0.3333, 0.0, 0.4736], ["C", 0.1667, 0.1667, 0.4736], ["C", 0.3333, 0.5, 0.4736], ["C", 0.5, 0.8333, 0.4736], ["C", 0.5, 0.3333, 0.4736], ["C", 0.6667, 0.6667, 0.4736], ["C", 0.8333, 0.0, 0.4736], ["C", 0.6667, 0.1667, 0.4736], ["C", 0.8333, 0.5, 0.4736], ["C", 0.0, 0.8333, 0.4736], ["C", 0.0, 0.3333, 0.4736], ["Si", 0.1667, 0.6667, 0.4325], ["Si", 0.3333, 0.0, 0.4325], ["Si", 0.1667, 0.1667, 0.4325], ["Si", 0.3333, 0.5, 0.4325], ["Si", 0.5, 0.8333, 0.4325], ["Si", 0.5, 0.3333, 0.4325], ["Si", 0.6667, 0.6667, 0.4325], ["Si", 0.8333, 0.0, 0.4325], ["Si", 0.6667, 0.1667, 0.4325], ["Si", 0.8333, 0.5, 0.4325], ["Si", 0.0, 0.8333, 0.4325], ["Si", 0.0, 0.3333, 0.4325], ["C", 1.0, 0.5, 0.4189], ["C", 0.1667, 0.8333, 0.4189], ["C", 0.0, 0.0, 0.4189], ["C", 0.1667, 0.3333, 0.4189], ["C", 0.3333, 0.6667, 0.4189], ["C", 0.3333, 0.1667, 0.4189], ["C", 0.5, 0.5, 0.4189], ["C", 0.6667, 0.8333, 0.4189], ["C", 0.5, 1.0, 0.4189], ["C", 0.6667, 0.3333, 0.4189], ["C", 0.8333, 0.6667, 0.4189], ["C", 0.8333, 0.1667, 0.4189], ["Si", 1.0, 0.5, 0.3776], ["Si", 0.1667, 0.8333, 0.3776], ["Si", 0.0, 0.0, 0.3776], ["Si", 0.1667, 0.3333, 0.3776], ["Si", 0.3333, 0.6667, 0.3776], ["Si", 0.3333, 0.1667, 0.3776], ["Si", 0.5, 0.5, 0.3776], ["Si", 0.6667, 0.8333, 0.3776], ["Si", 0.5, 1.0, 0.3776], ["Si", 0.6667, 0.3333, 0.3776], ["Si", 0.8333, 0.6667, 0.3776], ["Si", 0.8333, 0.1667, 0.3776], ["C", 0.1667, 0.6667, 0.3639], ["C", 0.3333, 0.0, 0.3639], ["C", 0.1667, 0.1667, 0.3639], ["C", 0.3333, 0.5, 0.3639], ["C", 0.5, 0.8333, 0.3639], ["C", 0.5, 0.3333, 0.3639], ["C", 0.6667, 0.6667, 0.3639], ["C", 0.8333, 0.0, 0.3639], ["C", 0.6667, 0.1667, 0.3639], ["C", 0.8333, 0.5, 0.3639], ["C", 0.0, 0.8333, 0.3639], ["C", 0.0, 0.3333, 0.3639], ["H", 0.1667, 0.6667, 0.3406], ["H", 0.3333, 0.0, 0.3406], ["H", 0.1667, 0.1667, 0.3406], ["H", 0.3333, 0.5, 0.3406], ["H", 0.5, 0.8333, 0.3406], ["H", 0.5, 0.3333, 0.3406], ["H", 0.6667, 0.6667, 0.3406], ["H", 0.8333, 0.0, 0.3406], ["H", 0.6667, 0.1667, 0.3406], ["H", 0.8333, 0.5, 0.3406], ["H", 0.0, 0.8333, 0.3406], ["H", 0.0, 0.3333, 0.3406], ["Si", 0.0008, 0.5009, 0.9995], ["Si", 0.1673, 0.8337, 0.0011], ["Si", 0.0012, 0.0044, 0.0007], ["Si", 0.1629, 0.3306, 0.0003], ["Si", 0.3351, 0.6677, 0.998], ["Si", 0.3327, 0.1677, 0.001], ["Si", 0.498, 0.4962, 0.9981], ["Si", 0.6672, 0.8308, 0.0004], ["Si", 0.5012, 0.0014, 1.0], ["Si", 0.6714, 0.3402, 0.9986], ["Si", 0.8344, 0.6726, 0.9999], ["Si", 0.8309, 0.167, 0.0023], ["C", 0.1688, 0.6677, 0.0131], ["C", 0.3345, 0.0004, 0.0137], ["C", 0.1674, 0.1683, 0.0144], ["C", 0.3316, 0.4995, 0.0124], ["C", 0.5007, 0.834, 0.013], ["C", 0.5012, 0.3329, 0.0132], ["C", 0.665, 0.6645, 0.0135], ["C", 0.8329, 0.0002, 0.0142], ["C", 0.6658, 0.1694, 0.0135], ["C", 0.836, 0.5054, 0.0131], ["C", 0.0018, 0.837, 0.0138], ["C", 0.9982, 0.3334, 0.0141], ["Si", 0.1672, 0.6667, 0.0545], ["Si", 0.3339, 1.0, 0.0549], ["Si", 0.1668, 0.167, 0.0552], ["Si", 0.333, 0.4999, 0.054], ["Si", 0.4997, 0.833, 0.0545], ["Si", 0.5004, 0.3334, 0.0544], ["Si", 0.666, 0.6657, 0.0546], ["Si", 0.8333, 0.9996, 0.0552], ["Si", 0.6661, 0.1673, 0.0548], ["Si", 0.8335, 0.501, 0.0544], ["Si", 0.0001, 0.8339, 0.0549], ["Si", 0.9997, 0.3335, 0.055], ["C", 0.1667, 0.5, 0.0685], ["C", 0.3333, 0.8333, 0.0685], ["C", 0.1667, 1.0, 0.0685], ["C", 0.3333, 0.3333, 0.0685], ["C", 0.5, 0.6667, 0.0685], ["C", 0.5, 0.1667, 0.0685], ["C", 0.6667, 0.5, 0.0685], ["C", 0.8333, 0.8333, 0.0685], ["C", 0.6667, 1.0, 0.0685], ["C", 0.8333, 0.3333, 0.0685], ["C", 0.0, 0.6667, 0.0685], ["C", 0.0, 0.1667, 0.0685], ["Si", 0.1667, 0.5, 0.1097], ["Si", 0.3333, 0.8333, 0.1097], ["Si", 0.1667, 1.0, 0.1097], ["Si", 0.3333, 0.3333, 0.1097], ["Si", 0.5, 0.6667, 0.1097], ["Si", 0.5, 0.1667, 0.1097], ["Si", 0.6667, 0.5, 0.1097], ["Si", 0.8333, 0.8333, 0.1097], ["Si", 0.6667, 1.0, 0.1097], ["Si", 0.8333, 0.3333, 0.1097], ["Si", 0.0, 0.6667, 0.1097], ["Si", 0.0, 0.1667, 0.1097], ["C", 0.1667, 0.6667, 0.1235], ["C", 0.3333, 0.0, 0.1235], ["C", 0.1667, 0.1667, 0.1235], ["C", 0.3333, 0.5, 0.1235], ["C", 0.5, 0.8333, 0.1235], ["C", 0.5, 0.3333, 0.1235], ["C", 0.6667, 0.6667, 0.1235], ["C", 0.8333, 0.0, 0.1235], ["C", 0.6667, 0.1667, 0.1235], ["C", 0.8333, 0.5, 0.1235], ["C", 0.0, 0.8333, 0.1235], ["C", 0.0, 0.3333, 0.1235], ["Si", 0.1667, 0.6667, 0.1646], ["Si", 0.3333, 0.0, 0.1646], ["Si", 0.1667, 0.1667, 0.1646], ["Si", 0.3333, 0.5, 0.1646], ["Si", 0.5, 0.8333, 0.1646], ["Si", 0.5, 0.3333, 0.1646], ["Si", 0.6667, 0.6667, 0.1646], ["Si", 0.8333, 0.0, 0.1646], ["Si", 0.6667, 0.1667, 0.1646], ["Si", 0.8333, 0.5, 0.1646], ["Si", 0.0, 0.8333, 0.1646], ["Si", 0.0, 0.3333, 0.1646], ["C", 1.0, 0.5, 0.1782], ["C", 0.1667, 0.8333, 0.1782], ["C", 0.0, 0.0, 0.1782], ["C", 0.1667, 0.3333, 0.1782], ["C", 0.3333, 0.6667, 0.1782], ["C", 0.3333, 0.1667, 0.1782], ["C", 0.5, 0.5, 0.1782], ["C", 0.6667, 0.8333, 0.1782], ["C", 0.5, 1.0, 0.1782], ["C", 0.6667, 0.3333, 0.1782], ["C", 0.8333, 0.6667, 0.1782], ["C", 0.8333, 0.1667, 0.1782], ["Si", 1.0, 0.5, 0.2194], ["Si", 0.1667, 0.8333, 0.2194], ["Si", 0.0, 0.0, 0.2194], ["Si", 0.1667, 0.3333, 0.2194], ["Si", 0.3333, 0.6667, 0.2194], ["Si", 0.3333, 0.1667, 0.2194], ["Si", 0.5, 0.5, 0.2194], ["Si", 0.6667, 0.8333, 0.2194], ["Si", 0.5, 1.0, 0.2194], ["Si", 0.6667, 0.3333, 0.2194], ["Si", 0.8333, 0.6667, 0.2194], ["Si", 0.8333, 0.1667, 0.2194], ["C", 0.1667, 0.6667, 0.2332], ["C", 0.3333, 0.0, 0.2332], ["C", 0.1667, 0.1667, 0.2332], ["C", 0.3333, 0.5, 0.2332], ["C", 0.5, 0.8333, 0.2332], ["C", 0.5, 0.3333, 0.2332], ["C", 0.6667, 0.6667, 0.2332], ["C", 0.8333, 0.0, 0.2332], ["C", 0.6667, 0.1667, 0.2332], ["C", 0.8333, 0.5, 0.2332], ["C", 0.0, 0.8333, 0.2332], ["C", 0.0, 0.3333, 0.2332], ["H", 0.1667, 0.6667, 0.2565], ["H", 0.3333, 0.0, 0.2565], ["H", 0.1667, 0.1667, 0.2565], ["H", 0.3333, 0.5, 0.2565], ["H", 0.5, 0.8333, 0.2565], ["H", 0.5, 0.3333, 0.2565], ["H", 0.6667, 0.6667, 0.2565], ["H", 0.8333, 0.0, 0.2565], ["H", 0.6667, 0.1667, 0.2565], ["H", 0.8333, 0.5, 0.2565], ["H", 0.0, 0.8333, 0.2565], ["H", 0.0, 0.3333, 0.2565], ["N", 0.0038, 0.0143, 0.9622], ["Ti", 0.085, 0.0687, 0.7124], ["Ti", 0.8388, 0.4932, 0.6533], ["N", 0.3169, 0.034, 0.8237], ["O", 0.8082, 0.0399, 0.7417], ["Ca", 0.1805, 0.5078, 0.8067], ["O", 0.8429, 0.5905, 0.6852], ["N", 0.3403, 0.7754, 0.804], ["O", 0.8079, 0.0528, 0.6805], ["O", 0.509, 0.0045, 0.9633], ["Ti", 0.1884, 0.009, 0.6533], ["O", 0.4624, 0.3628, 0.6933], ["Ti", 0.7845, 0.6803, 0.7946], ["O", 0.8824, 0.8829, 0.7902], ["O", 0.3171, 0.1513, 0.9652], ["O", 0.6288, 0.7589, 0.7005], ["N", 0.8204, 0.0081, 0.9181], ["O", 0.3163, 0.6454, 0.6337], ["Ti", 0.6743, 0.9992, 0.8817], ["N", 0.6634, 0.9745, 0.7981], ["N", 0.932, 0.3705, 0.6784], ["O", 0.3462, 0.4735, 0.8965], ["O", 0.2794, 0.6182, 0.7009], ["O", 0.1884, 0.7941, 0.8624], ["N", 0.8451, 0.558, 0.8763], ["Ti", 0.6882, 0.9509, 0.7094], ["O", 0.779, 0.5497, 0.7622], ["Ti", 0.1658, 0.99, 0.9441], ["O", 0.3398, 0.6724, 0.9621], ["Ti", 0.4948, 0.3433, 0.6538], ["Ca", 0.8662, 0.5396, 0.9353], ["Ti", 0.3301, 0.3838, 0.8635], ["Ca", 0.1576, 0.9213, 0.781], ["O", 0.8449, 0.6981, 0.964], ["N", 0.3387, 0.1709, 0.6353], ["O", 0.5073, 0.9262, 0.8562], ["O", 0.2278, 0.0318, 0.6953], ["O", 0.1703, 0.8438, 0.9644], ["Ca", 0.9124, 0.013, 0.8331], ["O", 0.1347, 0.3243, 0.6344], ["O", 0.0176, 0.9989, 0.6349], ["O", 0.835, 0.6484, 0.6312], ["Ti", 0.9636, 0.588, 0.7682], ["O", 0.9735, 0.6907, 0.8005], ["Ca", 0.3036, 0.4527, 0.6676], ["Ti", 0.3403, 0.8823, 0.8376], ["O", 0.8364, 0.1747, 0.6311], ["O", 0.82, 0.1526, 0.9655], ["O", 0.5321, 0.8549, 0.9129], ["O", 0.3008, 0.0274, 0.9149], ["Ti", 0.4769, 0.922, 0.78], ["O", 0.0977, 0.6184, 0.9095], ["O", 0.7143, 0.8544, 0.8633], ["Ca", 0.6925, 0.3045, 0.8656], ["Ti", 0.731, 0.9023, 0.7704], ["Ca", 0.1711, 0.4874, 0.9358], ["O", 0.133, 0.3071, 0.9648], ["O", 0.6967, 0.6375, 0.8294], ["Ti", 0.9686, 0.2374, 0.6626], ["Ti", 0.846, 0.8447, 0.9368], ["O", 0.7371, 0.7012, 0.9085], ["O", 0.1018, 0.2381, 0.6942], ["Ca", 0.3159, 0.8488, 0.7202], ["O", 0.5373, 0.9764, 0.6976], ["N", 0.1745, 0.8496, 0.6368], ["N", 0.6778, 0.8341, 0.9626], ["O", 0.4521, 0.304, 0.8565], ["O", 0.6765, 0.8299, 0.6318], ["O", 0.9309, 0.8955, 0.7077], ["O", 0.6461, 0.6931, 0.7686], ["O", 0.061, 0.2312, 0.8021], ["Ca", 0.5019, 0.8066, 0.6583], ["O", 0.6851, 0.3514, 0.9633], ["Ca", 0.0698, 0.4084, 0.7239], ["Ti", 0.9648, 0.1581, 0.9425], ["O", 0.0059, 0.4992, 0.9645], ["Ca", 0.5116, 0.1944, 0.936], ["Ca", 0.1495, 0.6464, 0.6625], ["O", 0.0501, 0.4609, 0.8523], ["Ca", 0.4055, 0.2057, 0.7331], ["N", 0.1578, 0.1136, 0.75], ["Ca", 0.5365, 0.7408, 0.8316], ["Ca", 0.4427, 0.6133, 0.7351], ["Ti", 0.6551, 0.9696, 0.9425], ["Ca", 0.8244, 0.8092, 0.6612], ["O", 0.5215, 0.8403, 0.7494], ["O", 0.3517, 0.5037, 0.8344], ["O", 0.9788, 0.4278, 0.773], ["Ti", 0.0377, 0.6104, 0.8732], ["O", 0.9932, 0.5145, 0.6297], ["Ti", 0.007, 0.286, 0.8714], ["N", 0.49, 0.4901, 0.636], ["O", 0.1375, 0.2172, 0.8627], ["O", 0.504, 0.9871, 0.6329], ["Ti", 0.452, 0.2289, 0.8189], ["Ca", 0.1745, 0.0048, 0.8745], ["Ca", 0.5142, 0.6321, 0.9298], ["O", 0.6429, 0.1391, 0.9015], ["O", 0.9616, 0.8554, 0.8546], ["Ca", 0.7753, 0.669, 0.7218], ["O", 0.0088, 0.2938, 0.9109], ["N", 0.8295, 0.1616, 0.8567], ["Ti", 0.2044, 0.2638, 0.7765], ["N", 0.6655, 0.342, 0.6368], ["O", 0.6327, 0.2589, 0.8167], ["O", 0.0217, 0.8958, 0.9153], ["O", 0.3875, 0.2879, 0.7865], ["O", 0.4935, 0.4866, 0.9634], ["Ca", 0.3157, 0.823, 0.9278], ["Ti", 0.7987, 0.7141, 0.8685], ["Ca", 0.8243, 0.2313, 0.8032], ["O", 0.095, 0.7239, 0.7446], ["O", 0.3927, 0.0104, 0.7583], ["O", 0.2469, 0.4333, 0.7587], ["Ca", 0.6596, 0.1467, 0.6622]]}, "definitions": "The barrier for holes is the channel's valence edge less the insulator's, and that for electrons is the insulator's conduction edge less the channel's. By our own rule, the glass's valence edge passes over one filled level for every 20 anions, which in oxides usually puts it 0.2 to 0.7 eV under the highest, and with nitrogen can put it further. Its conduction edge passes over up to as many empty levels that are spread over fewer than ten atoms.", "run_times": ["r²SCAN and HSE06 on the channel's crystal (8 atoms): 8 s on 16 vCPUs (Intel Xeon).", "melt, quench and vibrations of the glass with PET-MAD, 6 runs (109 atoms): 1,620 to 3,304 s each on 4 vCPUs (AMD EPYC).", "r²SCAN relaxation of the glass in the DFT code, 6 runs (109 atoms): 229 to 858 s each on 16 vCPUs (Intel Xeon).", "levels of the glass in the DFT code, once with HSE06 and twice with dielectric-dependent PBE0, 6 runs (109 atoms): 409 to 822 s each on 16 vCPUs (Intel Xeon).", "melt and quench of the insulator on the channel with PET-MAD, 10 runs (283 atoms): 1,119 to 1,711 s each on 16 vCPUs (AMD EPYC).", "r²SCAN relaxation of the stack in the DFT code, 10 runs (379 atoms): 227 to 653 s each on 16 vCPUs (Intel Xeon)."]}